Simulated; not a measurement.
{"formula": "MnFeAl", "space_group": "P4/nmm", "property": "Bader charges", "method": {"name": "r²SCAN, with Bader's analysis of the density", "program": "our DFT code", "known_error": "In our tests on over 100 crystals, our DFT code's and VASP's mean charges of an element differed by 0.01 e in the median, and by about 0.3 e at most, in perchlorates, where our DFT code's match a calculation with all the electrons."}, "notes": ["A Bader charge is not an oxidation state: in a salt it's usually smaller, and in an alloy it also counts how the atoms share the space.", "Our own script averages the atoms' charges, and gives any maximum of the density on a bond between two like atoms of a non-metal or metalloid to those atoms.", "Electrons between the atoms, as in an electride, count as an atom's unless the density has a maximum there.", "The remaining notes are on the crystal's structure and ground state.", "r²SCAN puts the magnetic metals Cr, Fe and Co too low in energy beside many of their compounds, so one that has been made can seem unstable, most of all where that element is among its competing phases.", "r²SCAN can give a metal moments that are too large, or that the real one lacks, and can choose the wrong order.", "r²SCAN's large moments on Mn made several metals' volumes over 5% too large in our tests."], "structure": {"origin_choice": 2, "cell": {"a": 3.005, "c": 8.894}, "sites": [["Mn", "2c", 0.25, 0.25, 0.0848], ["Fe", "2c", 0.25, 0.25, 0.4309], ["Al", "2c", 0.25, 0.25, 0.7292]], "relaxed_in": "r²SCAN", "starting_structure": "a calculated one from the Alexandria database"}, "values": {"mean_charges_e": {"Mn": -0.15, "Fe": -0.66, "Al": 0.81}, "mean_basin_volumes_Å3": {"Mn": 14.8, "Fe": 14.6, "Al": 10.8}}, "ground_state": {"method": "r²SCAN", "program": "our DFT code", "energy_above_hull_meV_per_atom": 45, "magnetic_order": "antiferromagnetic"}, "run_times": {"this_property": ["Our DFT code, r²SCAN single point with Bader charges (12 atoms, 512 k-points, spin-polarised): 23 s on 16 vCPUs (AMD EPYC)."]}}